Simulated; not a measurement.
{"material": "amorphous Ti₅₅Ta₄₅ oxide", "nominal_atomic_percent": {"O": 68.99, "Ta": 13.95, "Ti": 17.05}, "how_its_cells_were_made": "The learned potential PET-MAD-S 1.6 cooled 6 melts of about 100 atoms (starting temperature 3800 to 4300 K) at 84 to 95 K/ps, with its pressure corrected to DFT's, to 45% of their starting temperature, and then to 300 K in a few ps. VASP, in r²SCAN+rVV10 without spin, then relaxed each glass's atoms and volume at 0 K. Springs kept the hot anions from pairing. So fast a quench leaves more disorder than a real glass has, and the composition may really crystallise or unmix.", "cells": 6, "density": {"method": "The volume that VASP's r²SCAN+rVV10 gave after the learned potential's quench.", "known_error": "It was 4% from the measured density (root mean square) in 45 oxide glasses and dense films.", "g_per_cm3": 5.89}, "thermal_conductivity": {"method": "Calculated by the harmonic theory of Allen and Feldman, in r²SCAN+rVV10 without spin, by our plane-wave PAW DFT code. That relaxed each cell's atoms again at its volume, to 0.003 eV/Å, and found its force constants by perturbation theory, at 500 eV and Γ. They were interpolated to 4×4×4 wavevectors, with the long-ranged forces of the Born charges. A mode's diffusivity sums its couplings to the others by the heat flux, and we gave that sum's delta function a Gaussian's standard deviation of 1.1 to 1.2 meV, which is four spacings of the lower half of the modes. The modes have Bose–Einstein statistics, and the structure is frozen at every temperature. Anharmonicity, the long free paths of sound waves, any electrons' heat and a film's interfaces are left out.", "known_error": "It usually reads low, and it failed its check on films. For about 55 bulk oxide glasses at room temperature, it gave a median 0.8 of the measured value, and 0.65 to 1.1 for eight in ten. About a quarter of those were measured as diffusivities, which we multiplied by our own heat capacities. For 19 oxide and nitride films the median was 0.8 too, but that range was 0.5 to 1.6, and it predicted the changes between one laboratory's films no better than assuming none. In–Zn and In–Ga–Zn oxides read 0.45 to 0.75, and no oxide of Hf or Zr could be checked. Other temperatures are nearly unchecked, and the cold values can be much lower still, as Si₃N₄'s was at 100 K.", "numerical_tests": "In tests on three to fourteen oxide cells each, other k-points, a higher cutoff or HSE06 moved the value at 300 K by under 2%. Twice the atoms moved Al₂O₃'s by 2%, and SiO₂'s by −1 ± 8%. VASP's force constants, with our own sum, agreed within 3% in two cells.", "cautions": ["Some of these results are doubtful; see the notes after them."], "at_300_k_w_per_m_k": 0.845, "its_standard_error_over_the_cells": 0.02, "by_cell_at_300_k_w_per_m_k": {"1": 0.862, "2": 0.852, "3": 0.799, "4": 0.795, "5": 0.877, "6": 0.884}, "thermal_diffusivity_at_300_k_mm2_per_s": 0.35, "by_temperature_w_per_m_k": {"100 K": 0.397, "150 K": 0.563, "200 K": 0.687, "250 K": 0.778, "300 K": 0.845, "400 K": 0.932, "500 K": 0.983, "600 K": 1.01}, "notes_on_the_results": {"cautions": ["In cell 2, some interpolated modes away from Γ are imaginary, and are left out."]}}, "minimum_thermal_conductivity": {"method": "Cahill and Pohl's formula, for comparison, with the speeds of sound from Voigt's averages of VASP's r²SCAN+rVV10 elastic constants. For those a learned potential proposed how the ions follow a strain.", "known_error": "For about 75 oxides and nitrides, the value at 300 K was a median 1.0 times the measured one, and 0.7 to 1.6 for eight in ten. Such cells' Young's moduli average about a fifth under the measured ones, so the speeds are probably a tenth low.", "longitudinal_and_transverse_speeds_km_per_s": [4.83, 2.61], "at_300_k_w_per_m_k": 0.93, "at_high_temperature_w_per_m_k": 1.0}, "thermodynamics": {"method": "Our harmonic sums over the same r²SCAN+rVV10 modes of our DFT code, at constant volume.", "known_error": "They weren't checked against measurements. They leave out anharmonicity, expansion, the glass transition and the configurational entropy.", "heat_capacity_j_per_g_k": {"100 K": 0.161, "150 K": 0.248, "200 K": 0.317, "250 K": 0.37, "300 K": 0.409, "400 K": 0.461, "500 K": 0.491, "600 K": 0.51}, "vibrational_entropy_at_300_k_j_per_k_and_mole_of_atoms": 18.6, "zero_point_energy_mev_per_atom": 73.5}, "vibrations": {"method": "Our sums over the same harmonic r²SCAN+rVV10 modes and Allen–Feldman diffusivities of our DFT code, with the cells pooled. A participation ratio is 1 where all atoms share a mode's energy equally.", "known_error": "They weren't checked against measurements. In four cells of various glasses, VASP's wavenumbers agreed within about 5 cm⁻¹ (root mean square). So small a cell describes the lowest band poorly, and overstates a localised mode's participation ratio.", "columns": ["per cent of the modes", "their mean diffusivity in mm²/s", "per cent of the conductivity at 300 K", "their mean participation ratio at Γ", "per cent of the infrared intensity at Γ, by the Born charges of every cell"], "by_wavenumber_per_cm": {"0 to 100": [8.2, 0.563, 17.9, 0.22, 0.6], "100 to 200": [16.2, 0.384, 23.2, 0.37, 4.4], "200 to 300": [16.9, 0.364, 21.4, 0.43, 12.3], "300 to 400": [14.3, 0.31, 13.8, 0.4, 15.1], "400 to 500": [13.4, 0.257, 9.3, 0.36, 18.5], "500 to 600": [10.5, 0.261, 6.2, 0.3, 19.1], "600 to 700": [9.1, 0.245, 4.1, 0.26, 19.1], "700 to 800": [3.7, 0.285, 1.5, 0.22, 4.9], "800 to 900": [4.3, 0.377, 1.9, 0.24, 3.8], "900 to 1000": [3.2, 0.218, 0.6, 0.12, 2.1], "1000 to 1100": [0.2, 0.117, 0.0, 0.05, 0.1]}}, "dielectric_response": {"method": "Perturbation theory in r²SCAN+rVV10 by our DFT code, on a shifted 2×2×2 mesh, with the ions' part from the harmonic modes at Γ. One soft mode can dominate that part in a cell, so these are medians over every cell.", "known_error": "These weren't themselves checked against measurements. In 356 oxide cells both constants were a median 2% above those of a method in VASP, whose static constant erred by about 25% against measured oxides. That one was 1.6 to 1.8 times too high for five of nine films with much La or Zr, and only 0.4 to 0.6 of the four highest measured constants, those of Nb₂O₅, SrTa₂O₆, LaLuO₃ and a bismuth borate.", "electronic_dielectric_constant": 4.96, "static_dielectric_constant": 24.4, "mean_born_charges_e": {"O": -2.59, "Ta": 6.42, "Ti": 5.21}}, "run_times": ["r²SCAN+rVV10 relaxation, perturbation theory with a field and Allen–Feldman sums in our DFT code, 6 runs (100 atoms): 520 to 624 s each on 16 vCPUs (AMD EPYC)."]}